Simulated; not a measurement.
{"guest": "Rh", "face": "RuAl(100)", "about": "Rh in place of Ru, from the face inwards. That bears on whether it gathers at the face of a growing film of RuAl, or is buried in it. The face was cut from the crystal with a = 2.99 Å, with Al outermost.", "method": "Plane-wave PAW DFT in VASP 6.6.1, with its usual datasets at 450 eV. rev-vdW-DF2 made the structures, from the proposals of the learned potential PET-MAD. RPBE, BEEF-vdW and r²SCAN+rVV10 are single points on those, with all lengths scaled to each one's own lattice. The face is an ideal one, in a small cell with no other defect, and energies are electronic unless they say otherwise. The slab is Al40Ru32, 11.8 Å thick with its lowest 24 atoms held, in a cell of 0.72 nm² by 25.5 Å. Its k-mesh is 3×3 for structures and 4×4 shifted for energies, which are extrapolated from a Gaussian smearing of 0.2 eV, and have a dipole correction. The slab's runs have no spin, and each state was tested for a magnet from one start in rev-vdW-DF2. Against rev-vdW-DF2's, lengths are +1.0% in RPBE, +0.6% in BEEF-vdW, -0.4% in r²SCAN+rVV10. The guest is counted from solid Rh, and the atom that it replaces from solid Ru, which needn't be in equilibrium with this compound.", "search": "One Ru atom was replaced in each of 2 of its planes. At each site, PET-MAD relaxed 32 starts up to 1.5 Å off the site, and DFT the lowest one or two that stayed within 2.4 Å of it and left the other atoms on theirs. Any structure in which whole planes of the film had slid was set aside, even if lower, since these values are for the unfaulted film. The guest may be lower between the atoms, on top of the face, or where a neighbour has filled the site, none of which is sought here, and nor is any barrier.", "known_errors": ["Our check against measurements, mostly quoted ones, had only lone atoms in pure metals, with no halogen and only two on a lattice site. It added the interstitials' zero-point energies. For the deepest H's energy against the enthalpy of solution in the bulk, in 14 cases (H), rev-vdW-DF2 was off by a mean 0.11 eV (24% of their mean size), and by 21% in the changes between them, which met our mark. The first figure is 42% in RPBE, 52% in BEEF-vdW and 23% in r²SCAN+rVV10. For the face's state against the deepest, beside the enthalpy of segregation, in 15 cases (C, S, Si and H), rev-vdW-DF2 was off by a mean 0.29 eV (23% of their mean size), and by 56% in the changes between them, which missed our mark. The first figure is 25% in RPBE, 25% in BEEF-vdW and 30% in r²SCAN+rVV10. Those on a lattice site were off by 0.70 eV (50%) and 0.75 eV (79%), against measurements that we had marked beforehand as weak.", "In random samples, the differences between a case's states and tops moved by a mean 0.01 eV (1% of their mean size) and at most 0.10 eV, in 174 cases, with two more k-points each way in rev-vdW-DF2. Lone atoms' formation energies then moved by a mean 0.01 eV (1% of their mean size) and at most 0.14 eV, in 171 cases. The Bader charges' grid wasn't tested.", "Our DFT code, a second code with its own datasets, differed on the energies between states and tops by a mean 0.02 eV (1% of their mean size) and at most 0.14 eV, in 122 cases, and in r²SCAN+rVV10 by a mean 0.02 eV (1% of their mean size) and at most 0.15 eV, in 122 cases. It didn't repeat the formation energies.", "On lattice sites, a larger slab moved those differences in rev-vdW-DF2 by a mean 0.11 eV (13% of their mean size) and at most 0.53 eV, in 18 cases, and the formation energies by a mean 0.09 eV (5% of their mean size) and at most 0.59 eV, in 20 cases.", "Between the atoms, a larger slab moved those differences in rev-vdW-DF2 by a mean 0.08 eV (4% of their mean size) and at most 0.37 eV, in 9 cases, and the formation energies by a mean 0.05 eV (4% of their mean size) and at most 0.20 eV, in 9 cases.", "With three times the starts, on the same potential, 1 of 119 states and 1 of 15 tops were new or over 0.05 eV lower."], "sites": [{"site_under_the_outermost_atoms_Å": 1.3, "the_guest_lies": "in the site", "formation_energy_eV": {"rev-vdW-DF2": -0.89, "RPBE": -0.86, "BEEF-vdW": -0.82, "r²SCAN+rVV10": -0.91, "range": "0.09 eV, 10% of their mean size", "signs": "agree"}, "energy_over_that_at_4.3_Å_eV": {"rev-vdW-DF2": 0.15, "RPBE": 0.16, "BEEF-vdW": 0.17, "r²SCAN+rVV10": 0.19, "range": "0.04 eV, 24% of their mean size", "signs": "agree"}, "in_rev-vdW-DF2": {"move_off_the_site_Å": 0.01, "height_over_the_clean_face's_outermost_atoms_Å": -1.27, "nearest_neighbours_Å": {"Al": [2.49, 2.49, 2.49, 2.49, 2.64, 2.64, 2.64, 2.64], "Ru": [2.97, 2.97, 2.97, 2.97, 3.03]}, "bader_charge_e": -2.17, "largest_move_of_a_film_atom_Å": 0.03, "it_and_its_neighbours_Å": "Rh 0.00 0.00 -1.27; Al 2.13 0.00 0.02; Al 0.00 -2.13 0.02; Al -2.13 0.00 0.02; Al 0.00 2.13 0.02; Al 0.00 -2.13 -2.83; Al 2.13 0.00 -2.83; Al 0.00 2.13 -2.83; Al -2.13 0.00 -2.83; Ru -2.10 -2.10 -1.24; Ru 2.10 2.10 -1.24; Ru -2.10 2.10 -1.24; Ru 2.10 -2.10 -1.24; Ru 0.00 0.00 -4.30"}}, {"site_under_the_outermost_atoms_Å": 4.3, "the_guest_lies": "in the site", "formation_energy_eV": {"rev-vdW-DF2": -1.05, "RPBE": -1.01, "BEEF-vdW": -0.99, "r²SCAN+rVV10": -1.1, "range": "0.11 eV, 11% of their mean size", "signs": "agree"}, "in_rev-vdW-DF2": {"move_off_the_site_Å": 0.0, "height_over_the_clean_face's_outermost_atoms_Å": -4.3, "nearest_neighbours_Å": {"Al": [2.59, 2.59, 2.59, 2.59, 2.6, 2.6, 2.6, 2.6], "Ru": [2.98, 2.99, 2.99, 2.99, 2.99, 3.02]}, "bader_charge_e": -1.87, "largest_move_of_a_film_atom_Å": 0.02, "it_and_its_neighbours_Å": "Rh 0.00 0.00 -4.30; Al 0.00 -2.13 -2.81; Al -2.13 0.00 -2.81; Al 2.13 0.00 -2.81; Al 0.00 2.13 -2.81; Al 0.00 -2.12 -5.80; Al 2.12 0.00 -5.80; Al 0.00 2.12 -5.80; Al -2.12 0.00 -5.80; Ru 0.00 0.00 -7.28; Ru 2.11 2.11 -4.30; Ru -2.11 2.11 -4.30; Ru 2.11 -2.11 -4.30; Ru -2.11 -2.11 -4.30; Ru 0.00 0.00 -1.27"}}], "run_times": ["rev-vdW-DF2 single points on a crystal at several volumes in VASP, 3 runs (1 to 2 atoms): 361 to 379 s each on 16 vCPUs (AMD EPYC).", "RPBE single points on a crystal at several volumes in VASP, 3 runs (1 to 2 atoms): 28 to 45 s each on 16 vCPUs (AMD EPYC, Intel Xeon).", "BEEF-vdW single points on a crystal at several volumes in VASP, 3 runs (1 to 2 atoms): 242 to 384 s each on 16 vCPUs (AMD EPYC, Intel Xeon).", "r²SCAN+rVV10 single points on a crystal at several volumes in VASP, 3 runs (1 to 2 atoms): 82 to 132 s each on 16 vCPUs (AMD EPYC).", "a search with the learned potential PET-MAD, 3 runs (72 atoms): 42 to 53 s each on 16 vCPUs (AMD EPYC).", "rev-vdW-DF2 relaxation of a slab in VASP, with the learned potential PET-MAD choosing the steps, 4 runs (72 atoms): 837 to 1,344 s each on 16 vCPUs (AMD EPYC, Intel Xeon).", "rev-vdW-DF2 single point on a slab in VASP, with Bader's charges by critic2, 3 runs (72 atoms): 638 to 734 s each on 16 vCPUs (AMD EPYC, Intel Xeon).", "RPBE, BEEF-vdW and r²SCAN+rVV10 single points on a slab in VASP, 3 runs (72 atoms): 2,734 to 3,008 s each on 16 vCPUs (Intel Xeon).", "rev-vdW-DF2 test for spin in VASP, 3 runs (72 atoms): 1,498 to 2,073 s each on 16 vCPUs (AMD EPYC, Intel Xeon)."]}